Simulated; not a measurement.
{"formula": "Zr5Mn4Rh", "space_group": "P4/mmm", "property": "electric field gradients and quadrupole couplings", "method": {"name": "r²SCAN", "program": "dft", "known_error": "In our tests on 74 crystals, none a known magnet or with a U, 83 quadrupole couplings lay typically 10% from the measured ones, but small ones can be far off, and in four salts with nearly degenerate d orbitals Fe's Mössbauer splittings were mostly 1.6 to 3 times too large."}, "notes": ["The gradients are for atoms at rest. Vzz is the tensor's principal value of largest size. A coupling is the size of eQVzz/h, for the isotope's tabulated quadrupole moment Q (Stone, IAEA, INDC(NDS)-0833, 2021). A site's number counts its element's sites in the structure's order.", "The gradients are those of the magnetic state, whose order, uneven filling of the orbitals or slight distortion can give a site a gradient or an asymmetry that the structure's symmetry forbids. Where it makes a site's atoms differ, the largest is given. An NQR line leaves out the hyperfine field of that order, which would split it.", "The remaining notes are on the crystal's structure and ground state.", "r²SCAN can give a metal moments that are too large, or that the real one lacks, and can choose the wrong order.", "r²SCAN's large moments on Mn made several metals' volumes over 5% too large in our tests."], "caution": "Some of these results are doubtful; see the notes after them.", "structure": {"cell": {"a": 3.235, "c": 17.837}, "sites": [["Zr", "1a", 0, 0, 0], ["Zr", "2g", 0, 0, 0.2057], ["Zr", "2g", 0, 0, 0.4064], ["Mn", "2h", 0.5, 0.5, 0.1015], ["Mn", "2h", 0.5, 0.5, 0.3093], ["Rh", "1d", 0.5, 0.5, 0.5]], "relaxed_in": "r²SCAN", "starting_structure": "a guess, made by putting other elements into a known structure and scaling its cell"}, "values": {"sites": {"Zr1": {"Vzz_1e21_V_per_m2": -1.47, "asymmetry": 0.0, "isotope": "91Zr", "quadrupole_coupling_size_MHz": 6.26, "highest_NQR_line_MHz": 1.88}, "Zr2": {"Vzz_1e21_V_per_m2": -3.21, "asymmetry": 0.0, "isotope": "91Zr", "quadrupole_coupling_size_MHz": 13.6, "highest_NQR_line_MHz": 4.09}, "Zr3": {"Vzz_1e21_V_per_m2": 0.26, "asymmetry": 0.0, "isotope": "91Zr", "quadrupole_coupling_size_MHz": 1.11, "highest_NQR_line_MHz": 0.333}, "Mn1": {"Vzz_1e21_V_per_m2": -0.02}, "Mn2": {"Vzz_1e21_V_per_m2": 1.06, "asymmetry": 0.0, "Vzz_axis": "along c", "isotope": "55Mn", "quadrupole_coupling_size_MHz": 8.48, "highest_NQR_line_MHz": 2.54}, "Rh": {"Vzz_1e21_V_per_m2": -4.23, "asymmetry": 0.0}}}, "ground_state": {"method": "r²SCAN", "program": "dft", "energy_above_hull_meV_per_atom": 106, "magnetic_order": "antiferromagnetic", "kind_of_order_is_decided_in_this_method": false}, "notes_on_the_results": {"notes": ["At Mn1, a coarser mesh of k-points changes the gradient by 69%.", "At Mn2, a coarser mesh of k-points changes the gradient by 5%.", "By Löwdin's projections, Mn1's d orbitals hold 5.57 electrons, and dxy + dx²−y² − (dxz + dyz)/2 − dz² is 0.00, with z along the axis of Vzz; Mn2's d orbitals hold 5.63 electrons, and dxy + dx²−y² − (dxz + dyz)/2 − dz² is −0.02, with z along the axis of Vzz. These counts move charge from anions to cations, so they compare only between sites with like neighbours, and to about 0.03 electron. A positive imbalance makes Vzz more positive, but uneven p orbitals, which aren't counted, often outweigh it.", "At Zr1, Zr2, Zr3 and Rh, a coarser mesh of k-points may change the gradient by up to a quarter, or by 0.04 × 10²¹ V/m² where it is small.", "At Mn1 the asymmetry comes out as 0.00, with Vzz along c, and 55Mn's coupling and highest NQR line as 0.143 and 0.043 MHz. Only Vzz is given as a value, and it shows only that the gradient is near zero, since in a metal so small a one may be mostly the k-mesh's noise.", "The remaining notes are on the crystal's structure and ground state.", "The magnetic order is undecided, since the lowest states are too close to rank with confidence."]}, "run_times": {"this_property": ["r²SCAN single point with electric field gradients, 2 runs (20 atoms, spin-polarised): 47 s (242 k-points) and 62 s (512 k-points) on 16 vCPUs (AMD EPYC).", "r²SCAN single point (20 atoms, 242 k-points, spin-polarised): 60 s on 16 vCPUs (AMD EPYC).", "Together these used 45 vCPU-minutes."]}}